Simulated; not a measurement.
{"formula": "Ca4Pt2N", "space_group": "I4/mmm", "property": "Bader charges", "method": {"name": "r²SCAN, with Bader's analysis of the density", "program": "our DFT code", "known_error": "In our tests on over 100 crystals, our DFT code's and VASP's mean charges of an element differed by 0.01 e in the median, and by about 0.3 e at most, in perchlorates, where our DFT code's match a calculation with all the electrons."}, "notes": ["Sites are numbered by element in the order of the structure's list, and are given only where an element's atoms differ by 0.05 e or more.", "A Bader charge is not an oxidation state: in a salt it's usually smaller, and in an alloy it also counts how the atoms share the space.", "Our own script averages the atoms' charges, and gives any maximum of the density on a bond between two like atoms of a non-metal or metalloid to those atoms.", "Electrons between the atoms, as in an electride, count as an atom's unless the density has a maximum there.", "The values leave out spin–orbit coupling."], "structure": {"cell": {"a": 4.666, "c": 14.597}, "sites": [["Ca", "4c", 0, 0.5, 0], ["Ca", "4e", 0, 0, 0.167], ["Pt", "4e", 0, 0, 0.3635], ["N", "2a", 0, 0, 0]], "relaxed_in": "r²SCAN", "starting_structure": "a calculated one from the Alexandria database"}, "values": {"mean_charges_e": {"Ca": 1.38, "Pt": -1.8, "N": -1.94}, "charges_of_unlike_sites_e": {"Ca1": 1.36, "Ca2": 1.41}, "mean_basin_volumes_Å3": {"Ca": 14.0, "Pt": 42.8, "N": 17.5}}, "ground_state": {"method": "r²SCAN", "program": "our DFT code", "energy_above_hull_meV_per_atom": 109, "magnetic_order": "none"}, "run_times": {"this_property": ["Our DFT code, r²SCAN single point with Bader charges (7 atoms, 576 k-points): 14 s on 4 vCPUs (AMD EPYC)."]}}